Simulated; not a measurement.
{"formula": "Ba4Si2Te5Se3", "space_group": "P1", "property": "electric field gradients and quadrupole couplings", "method": {"name": "r²SCAN+rVV10", "program": "dft", "known_error": "In our tests on 74 crystals, 83 quadrupole couplings of various elements lay typically 10% from the measured ones, and within 25% four times in five, though small ones can be far off."}, "notes": ["The gradients are for atoms at rest. Vzz is the tensor's principal value of largest size. A coupling is the size of eQVzz/h, for the isotope's tabulated quadrupole moment Q (Stone, IAEA, INDC(NDS)-0833, 2021). A site's number counts its element's sites in the structure's order.", "Spin–orbit coupling is left out, which can move the gradients at and beside Te. In our tests it moved some heavy elements' by next to nothing, and Bi's in Bi₂Se₃ by over half.", "The remaining notes are on the crystal's structure and ground state.", "The gap in r²SCAN+rVV10 is typically 20 to 30% too narrow, by our tests.", "With spin–orbit coupling a gap in r²SCAN+rVV10 is usually too narrow, so it needn't be nearer the real one than the gap without."], "caution": "Some of these results are doubtful; see the notes after them.", "structure": {"cell": {"a": 7.277, "b": 7.364, "c": 9.447, "alpha": 71.27, "beta": 89.91, "gamma": 89.97}, "sites": [["Ba", "1a", 0, 0, 0], ["Ba", "1a", 0.0003, 0.9572, 0.5092], ["Ba", "1a", 0.4804, 0.4639, 0.3772], ["Ba", "1a", 0.4864, 0.4251, 0.9035], ["Si", "1a", 0.487, 0.0049, 0.7416], ["Si", "1a", 0.9902, 0.4149, 0.1545], ["Te", "1a", 0.4928, 0.8086, 0.5677], ["Te", "1a", 0.494, 0.8429, 0.0202], ["Te", "1a", 0.754, 0.2279, 0.6791], ["Te", "1a", 0.9918, 0.6124, 0.3273], ["Te", "1a", 0.9946, 0.5866, 0.8785], ["Se", "1a", 0.2387, 0.216, 0.2095], ["Se", "1a", 0.2412, 0.2033, 0.6866], ["Se", "1a", 0.7433, 0.2169, 0.2097]], "relaxed_in": "r²SCAN+rVV10", "starting_structure": "a guess, made by putting other elements into another crystal's structure, and relaxing or resizing it with learned potentials"}, "values": {"sites": {"Ba1": {"Vzz_1e21_V_per_m2": -5.43, "asymmetry": 0.17, "Vzz_axis": "at 36° to its shortest bond (to Se)", "isotope": "137Ba", "quadrupole_coupling_size_MHz": 31.0, "highest_NQR_line_MHz": 15.6}, "Ba2": {"Vzz_1e21_V_per_m2": 4.78, "asymmetry": 0.18, "Vzz_axis": "at 68° to its shortest bond (to Se)", "isotope": "137Ba", "quadrupole_coupling_size_MHz": 27.3, "highest_NQR_line_MHz": 13.7}, "Ba3": {"Vzz_1e21_V_per_m2": 5.09, "asymmetry": 0.38, "Vzz_axis": "at 59° to its shortest bond (to Se)", "isotope": "137Ba", "quadrupole_coupling_size_MHz": 29.1, "highest_NQR_line_MHz": 14.9}, "Ba4": {"Vzz_1e21_V_per_m2": -5.2, "asymmetry": 0.46, "Vzz_axis": "at 30° to its shortest bond (to Se)", "isotope": "137Ba", "quadrupole_coupling_size_MHz": 29.6, "highest_NQR_line_MHz": 15.3}, "Si1": {"Vzz_1e21_V_per_m2": -0.92, "asymmetry": 0.83}, "Si2": {"Vzz_1e21_V_per_m2": 0.78, "asymmetry": 0.98}, "Te1": {"Vzz_1e21_V_per_m2": 44.6, "asymmetry": 0.09}, "Te2": {"Vzz_1e21_V_per_m2": 45.1, "asymmetry": 0.17}, "Te3": {"Vzz_1e21_V_per_m2": 43.3, "asymmetry": 0.04}, "Te4": {"Vzz_1e21_V_per_m2": 43.2, "asymmetry": 0.13}, "Te5": {"Vzz_1e21_V_per_m2": 44.6, "asymmetry": 0.14}, "Se1": {"Vzz_1e21_V_per_m2": 24.8, "asymmetry": 0.03}, "Se2": {"Vzz_1e21_V_per_m2": 24.7, "asymmetry": 0.08}, "Se3": {"Vzz_1e21_V_per_m2": 25.0, "asymmetry": 0.03}}}, "ground_state": {"method": "r²SCAN+rVV10", "program": "dft", "energy_above_hull_meV_per_atom": 7, "magnetic_order": "none"}, "notes_on_the_results": {"notes": ["Where the asymmetry is near 1, Vzz's sign and axis say little."]}, "run_times": {"this_property": ["r²SCAN+rVV10 single point with electric field gradients (14 atoms, 90 k-points): 27 s on 16 vCPUs (AMD EPYC)."]}}